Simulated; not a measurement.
{"material": "amorphous P₀.₈Ta₀.₂O₂.₅ on 4H-SiC", "family": "amorphous insulators on GaN and silicon carbide", "design": {"channel": "4H-SiC", "host": "P", "guest": "Ta", "share": 0.2, "nitrogen": 0}, "what": "one periodic stack of amorphous P₀.₈Ta₀.₂O₂.₅ and 4H-SiC(0001), with two interfaces", "formula": "Ta6C120H24O87P24Si120", "method": "Quenched from the melt with the learned potential PET-MAD, and partly relaxed in r²SCAN with the channel's inner planes held. The barriers use this stack's line-up, HSE06 edges for the channel, and dielectric-dependent PBE0 edges for the vibrating glass. The channel is two mirrored halves, whose backs are capped with hydrogen and face each other across a gap.", "check_against_measurements": {"summary": "Barriers for holes were compared with 18 photoemission values from three groups, mostly of simple oxides on GaN. A change of insulator within one group's values was 0.63 eV off, against 1.03 eV for predicting no change, but among the metal oxides alone it was hardly better than predicting no change. Barriers for electrons failed the same check (1.6 eV off, no better than no change), and oxynitrides, the interface's own dipole and the other properties are unchecked.", "properties": {"barrier for holes": {"bar": "missed, with an error in a change of 0.63 eV, where 0.5 was allowed and predicting no change gives 1.03", "least_change_taken_as_resolved": "0.65 eV"}}, "failed": {"barrier for electrons": "an error in a change of 1.63 eV, against a bar of 0.50 and 1.60 for predicting no change"}}, "known_limit": "Against 12 measured cases on GaN and SiC, ten of this method's conduction edges were within about 0.8 eV, as often high as low. MgO's was about 3 eV too low, and that of an oxide of Al and Ti 1.5 eV too high. So a change in the barrier for electrons between insulators was no better than predicting none.", "caveats": ["By our own rule, a cell is partly crystallised if its cations' strongest Bragg peak is over half a perfect crystal's. Glassy ones have 0.15 to 0.4 of it, and some lie between.", "The hybrid's gaps of these glasses can miss those of real films by about 2 eV either way. Silica's is 9.9 eV against a measured 8.9 (Afanas'ev and Stesmans, 2000), and MgO's barriers on GaN are 2.3 eV for holes and 0.1 for electrons, against a measured 1.2 and 2.8 (Supardan and colleagues, 2019)."], "quench_ps": 13.8, "partly_crystallised": false, "strongest_bragg_peak_of_the_cations": 0.308, "barriers_ev": {"electrons": 3.203, "holes": 1.023}, "r2scan_gap_at_one_k_point_ev": 1.691, "largest_force_left_ev_angstrom": 0.303, "structure_from_learned_potential": {"lattice_angstrom": [[9.228, 5.328, 0.0], [-9.228, 5.328, 0.0], [0.0, 0.0, 48.418]], "sites_fractional": [["Si", 0.9993, 0.4976, 0.5654], ["Si", 0.1716, 0.8363, 0.565], ["Si", 0.0018, 0.9995, 0.5658], ["Si", 0.1626, 0.3338, 0.5652], ["Si", 0.3361, 0.6678, 0.5651], ["Si", 0.3409, 0.1723, 0.5673], ["Si", 0.5004, 0.5048, 0.5659], ["Si", 0.6599, 0.831, 0.565], ["Si", 0.5018, 0.0053, 0.5664], ["Si", 0.6636, 0.3336, 0.5665], ["Si", 0.836, 0.6754, 0.5665], ["Si", 0.8338, 0.17, 0.5644], ["C", 0.1669, 0.6659, 0.5538], ["C", 0.335, 0.0031, 0.5529], ["C", 0.1683, 0.1683, 0.5546], ["C", 0.3314, 0.499, 0.5528], ["C", 0.4983, 0.8368, 0.5523], ["C", 0.5017, 0.3394, 0.5529], ["C", 0.6681, 0.669, 0.5526], ["C", 0.8323, 0.9994, 0.5542], ["C", 0.6679, 0.1695, 0.5526], ["C", 0.8339, 0.5042, 0.5551], ["C", 0.0035, 0.8353, 0.5528], ["C", 0.9993, 0.3342, 0.5512], ["Si", 0.1668, 0.6663, 0.514], ["Si", 0.3337, 0.0007, 0.514], ["Si", 0.1673, 0.1669, 0.5145], ["Si", 0.3328, 0.4993, 0.5138], ["Si", 0.4996, 0.8342, 0.5137], ["Si", 0.5002, 0.3345, 0.5141], ["Si", 0.667, 0.6666, 0.5138], ["Si", 0.8329, 0.9996, 0.5141], ["Si", 0.6666, 0.1671, 0.5138], ["Si", 0.833, 0.5007, 0.5146], ["Si", 0.0007, 0.8337, 0.5137], ["Si", 0.9999, 0.3336, 0.5131], ["C", 0.1667, 0.5, 0.5011], ["C", 0.3333, 0.8333, 0.5011], ["C", 0.1667, 1.0, 0.5011], ["C", 0.3333, 0.3333, 0.5011], ["C", 0.5, 0.6667, 0.5011], ["C", 0.5, 0.1667, 0.5011], ["C", 0.6667, 0.5, 0.5011], ["C", 0.8333, 0.8333, 0.5011], ["C", 0.6667, 1.0, 0.5011], ["C", 0.8333, 0.3333, 0.5011], ["C", 0.0, 0.6667, 0.5011], ["C", 0.0, 0.1667, 0.5011], ["Si", 0.1667, 0.5, 0.462], ["Si", 0.3333, 0.8333, 0.462], ["Si", 0.1667, 1.0, 0.462], ["Si", 0.3333, 0.3333, 0.462], ["Si", 0.5, 0.6667, 0.462], ["Si", 0.5, 0.1667, 0.462], ["Si", 0.6667, 0.5, 0.462], ["Si", 0.8333, 0.8333, 0.462], ["Si", 0.6667, 1.0, 0.462], ["Si", 0.8333, 0.3333, 0.462], ["Si", 0.0, 0.6667, 0.462], ["Si", 0.0, 0.1667, 0.462], ["C", 0.1667, 0.6667, 0.449], ["C", 0.3333, 0.0, 0.449], ["C", 0.1667, 0.1667, 0.449], ["C", 0.3333, 0.5, 0.449], ["C", 0.5, 0.8333, 0.449], ["C", 0.5, 0.3333, 0.449], ["C", 0.6667, 0.6667, 0.449], ["C", 0.8333, 0.0, 0.449], ["C", 0.6667, 0.1667, 0.449], ["C", 0.8333, 0.5, 0.449], ["C", 0.0, 0.8333, 0.449], ["C", 0.0, 0.3333, 0.449], ["Si", 0.1667, 0.6667, 0.41], ["Si", 0.3333, 0.0, 0.41], ["Si", 0.1667, 0.1667, 0.41], ["Si", 0.3333, 0.5, 0.41], ["Si", 0.5, 0.8333, 0.41], ["Si", 0.5, 0.3333, 0.41], ["Si", 0.6667, 0.6667, 0.41], ["Si", 0.8333, 0.0, 0.41], ["Si", 0.6667, 0.1667, 0.41], ["Si", 0.8333, 0.5, 0.41], ["Si", 0.0, 0.8333, 0.41], ["Si", 0.0, 0.3333, 0.41], ["C", 1.0, 0.5, 0.3971], ["C", 0.1667, 0.8333, 0.3971], ["C", 0.0, 0.0, 0.3971], ["C", 0.1667, 0.3333, 0.3971], ["C", 0.3333, 0.6667, 0.3971], ["C", 0.3333, 0.1667, 0.3971], ["C", 0.5, 0.5, 0.3971], ["C", 0.6667, 0.8333, 0.3971], ["C", 0.5, 1.0, 0.3971], ["C", 0.6667, 0.3333, 0.3971], ["C", 0.8333, 0.6667, 0.3971], ["C", 0.8333, 0.1667, 0.3971], ["Si", 1.0, 0.5, 0.358], ["Si", 0.1667, 0.8333, 0.358], ["Si", 0.0, 0.0, 0.358], ["Si", 0.1667, 0.3333, 0.358], ["Si", 0.3333, 0.6667, 0.358], ["Si", 0.3333, 0.1667, 0.358], ["Si", 0.5, 0.5, 0.358], ["Si", 0.6667, 0.8333, 0.358], ["Si", 0.5, 1.0, 0.358], ["Si", 0.6667, 0.3333, 0.358], ["Si", 0.8333, 0.6667, 0.358], ["Si", 0.8333, 0.1667, 0.358], ["C", 0.1667, 0.6667, 0.345], ["C", 0.3333, 0.0, 0.345], ["C", 0.1667, 0.1667, 0.345], ["C", 0.3333, 0.5, 0.345], ["C", 0.5, 0.8333, 0.345], ["C", 0.5, 0.3333, 0.345], ["C", 0.6667, 0.6667, 0.345], ["C", 0.8333, 0.0, 0.345], ["C", 0.6667, 0.1667, 0.345], ["C", 0.8333, 0.5, 0.345], ["C", 0.0, 0.8333, 0.345], ["C", 0.0, 0.3333, 0.345], ["H", 0.1667, 0.6667, 0.3229], ["H", 0.3333, 0.0, 0.3229], ["H", 0.1667, 0.1667, 0.3229], ["H", 0.3333, 0.5, 0.3229], ["H", 0.5, 0.8333, 0.3229], ["H", 0.5, 0.3333, 0.3229], ["H", 0.6667, 0.6667, 0.3229], ["H", 0.8333, 0.0, 0.3229], ["H", 0.6667, 0.1667, 0.3229], ["H", 0.8333, 0.5, 0.3229], ["H", 0.0, 0.8333, 0.3229], ["H", 0.0, 0.3333, 0.3229], ["Si", 0.9981, 0.4983, 0.9997], ["Si", 0.1654, 0.8315, 0.9987], ["Si", 0.9954, 0.9976, 0.0006], ["Si", 0.1769, 0.3384, 0.9991], ["Si", 0.334, 0.6735, 0.9995], ["Si", 0.3272, 0.1595, 0.0009], ["Si", 0.4993, 0.5035, 0.0006], ["Si", 0.6671, 0.8345, 0.0012], ["Si", 0.5047, 0.0025, 0.9999], ["Si", 0.6696, 0.3336, 0.0001], ["Si", 0.8332, 0.6702, 0.0006], ["Si", 0.8346, 0.1726, 0.0001], ["C", 0.1636, 0.6654, 0.0124], ["C", 0.3337, 0.9975, 0.0129], ["C", 0.1636, 0.1659, 0.0126], ["C", 0.335, 0.5051, 0.013], ["C", 0.5024, 0.8353, 0.0132], ["C", 0.4983, 0.332, 0.011], ["C", 0.6664, 0.667, 0.0135], ["C", 0.8327, 0.0036, 0.0129], ["C", 0.6683, 0.169, 0.0137], ["C", 0.8332, 0.5028, 0.0127], ["C", 0.0009, 0.8346, 0.013], ["C", 0.006, 0.3353, 0.0121], ["Si", 0.1658, 0.6663, 0.0517], ["Si", 0.3333, 0.9992, 0.0519], ["Si", 0.1655, 0.1664, 0.052], ["Si", 0.3332, 0.5012, 0.0521], ["Si", 0.5004, 0.8336, 0.0521], ["Si", 0.4998, 0.3328, 0.0516], ["Si", 0.6663, 0.6665, 0.0524], ["Si", 0.8332, 0.0011, 0.0522], ["Si", 0.6668, 0.1668, 0.0523], ["Si", 0.8336, 0.5009, 0.052], ["Si", 0.0006, 0.8334, 0.0521], ["Si", 0.0017, 0.3339, 0.0517], ["C", 0.1667, 0.5, 0.0649], ["C", 0.3333, 0.8333, 0.0649], ["C", 0.1667, 1.0, 0.0649], ["C", 0.3333, 0.3333, 0.0649], ["C", 0.5, 0.6667, 0.0649], ["C", 0.5, 0.1667, 0.0649], ["C", 0.6667, 0.5, 0.0649], ["C", 0.8333, 0.8333, 0.0649], ["C", 0.6667, 1.0, 0.0649], ["C", 0.8333, 0.3333, 0.0649], ["C", 0.0, 0.6667, 0.0649], ["C", 0.0, 0.1667, 0.0649], ["Si", 0.1667, 0.5, 0.104], ["Si", 0.3333, 0.8333, 0.104], ["Si", 0.1667, 1.0, 0.104], ["Si", 0.3333, 0.3333, 0.104], ["Si", 0.5, 0.6667, 0.104], ["Si", 0.5, 0.1667, 0.104], ["Si", 0.6667, 0.5, 0.104], ["Si", 0.8333, 0.8333, 0.104], ["Si", 0.6667, 1.0, 0.104], ["Si", 0.8333, 0.3333, 0.104], ["Si", 0.0, 0.6667, 0.104], ["Si", 0.0, 0.1667, 0.104], ["C", 0.1667, 0.6667, 0.117], ["C", 0.3333, 0.0, 0.117], ["C", 0.1667, 0.1667, 0.117], ["C", 0.3333, 0.5, 0.117], ["C", 0.5, 0.8333, 0.117], ["C", 0.5, 0.3333, 0.117], ["C", 0.6667, 0.6667, 0.117], ["C", 0.8333, 0.0, 0.117], ["C", 0.6667, 0.1667, 0.117], ["C", 0.8333, 0.5, 0.117], ["C", 0.0, 0.8333, 0.117], ["C", 0.0, 0.3333, 0.117], ["Si", 0.1667, 0.6667, 0.156], ["Si", 0.3333, 0.0, 0.156], ["Si", 0.1667, 0.1667, 0.156], ["Si", 0.3333, 0.5, 0.156], ["Si", 0.5, 0.8333, 0.156], ["Si", 0.5, 0.3333, 0.156], ["Si", 0.6667, 0.6667, 0.156], ["Si", 0.8333, 0.0, 0.156], ["Si", 0.6667, 0.1667, 0.156], ["Si", 0.8333, 0.5, 0.156], ["Si", 0.0, 0.8333, 0.156], ["Si", 0.0, 0.3333, 0.156], ["C", 1.0, 0.5, 0.1689], ["C", 0.1667, 0.8333, 0.1689], ["C", 0.0, 0.0, 0.1689], ["C", 0.1667, 0.3333, 0.1689], ["C", 0.3333, 0.6667, 0.1689], ["C", 0.3333, 0.1667, 0.1689], ["C", 0.5, 0.5, 0.1689], ["C", 0.6667, 0.8333, 0.1689], ["C", 0.5, 1.0, 0.1689], ["C", 0.6667, 0.3333, 0.1689], ["C", 0.8333, 0.6667, 0.1689], ["C", 0.8333, 0.1667, 0.1689], ["Si", 1.0, 0.5, 0.208], ["Si", 0.1667, 0.8333, 0.208], ["Si", 0.0, 0.0, 0.208], ["Si", 0.1667, 0.3333, 0.208], ["Si", 0.3333, 0.6667, 0.208], ["Si", 0.3333, 0.1667, 0.208], ["Si", 0.5, 0.5, 0.208], ["Si", 0.6667, 0.8333, 0.208], ["Si", 0.5, 1.0, 0.208], ["Si", 0.6667, 0.3333, 0.208], ["Si", 0.8333, 0.6667, 0.208], ["Si", 0.8333, 0.1667, 0.208], ["C", 0.1667, 0.6667, 0.221], ["C", 0.3333, 0.0, 0.221], ["C", 0.1667, 0.1667, 0.221], ["C", 0.3333, 0.5, 0.221], ["C", 0.5, 0.8333, 0.221], ["C", 0.5, 0.3333, 0.221], ["C", 0.6667, 0.6667, 0.221], ["C", 0.8333, 0.0, 0.221], ["C", 0.6667, 0.1667, 0.221], ["C", 0.8333, 0.5, 0.221], ["C", 0.0, 0.8333, 0.221], ["C", 0.0, 0.3333, 0.221], ["H", 0.1667, 0.6667, 0.2431], ["H", 0.3333, 0.0, 0.2431], ["H", 0.1667, 0.1667, 0.2431], ["H", 0.3333, 0.5, 0.2431], ["H", 0.5, 0.8333, 0.2431], ["H", 0.5, 0.3333, 0.2431], ["H", 0.6667, 0.6667, 0.2431], ["H", 0.8333, 0.0, 0.2431], ["H", 0.6667, 0.1667, 0.2431], ["H", 0.8333, 0.5, 0.2431], ["H", 0.0, 0.8333, 0.2431], ["H", 0.0, 0.3333, 0.2431], ["O", 0.1594, 0.2206, 0.8771], ["Ta", 0.5174, 0.1709, 0.6262], ["Ta", 0.3362, 0.5958, 0.7587], ["O", 0.2943, 0.1296, 0.7401], ["P", 0.1877, 0.8643, 0.6301], ["O", 0.5085, 0.024, 0.5996], ["O", 0.6811, 0.5553, 0.6625], ["O", 0.2309, 0.4873, 0.8659], ["O", 0.9354, 0.6191, 0.7976], ["O", 0.9947, 0.5489, 0.666], ["O", 0.1285, 0.3283, 0.5995], ["P", 0.3149, 0.2743, 0.6596], ["O", 0.7642, 0.4276, 0.6963], ["O", 0.912, 0.1931, 0.8012], ["O", 0.0004, 0.9816, 0.5998], ["P", 0.451, 0.169, 0.7357], ["P", 0.8447, 0.8076, 0.8872], ["O", 0.7064, 0.2825, 0.6463], ["O", 0.3044, 0.0098, 0.6376], ["O", 0.17, 0.4521, 0.7388], ["O", 0.5033, 0.9441, 0.7069], ["O", 0.8156, 0.8345, 0.9238], ["O", 0.6951, 0.3336, 0.9665], ["O", 0.4757, 0.0581, 0.754], ["O", 0.0989, 0.7882, 0.6899], ["P", 0.9101, 0.8486, 0.6202], ["O", 0.9981, 0.4678, 0.5998], ["O", 0.5109, 0.9994, 0.9666], ["O", 0.5459, 0.3231, 0.751], ["O", 0.6482, 0.3175, 0.5994], ["O", 0.8268, 0.3337, 0.9222], ["O", 0.431, 0.8047, 0.7673], ["O", 0.2428, 0.6525, 0.6913], ["P", 0.4803, 0.9624, 0.7795], ["O", 0.4519, 0.3702, 0.8034], ["O", 0.6486, 0.0279, 0.7816], ["O", 0.4909, 0.5123, 0.9666], ["O", 0.4988, 0.1782, 0.7072], ["O", 0.3563, 0.6649, 0.5987], ["O", 0.0088, 0.1762, 0.736], ["P", 0.8251, 0.8319, 0.954], ["O", 0.8277, 0.6963, 0.9663], ["O", 0.6273, 0.8053, 0.5983], ["P", 0.3597, 0.4355, 0.9456], ["P", 0.1386, 0.6762, 0.6765], ["O", 0.4916, 0.6802, 0.6431], ["O", 0.2198, 0.3488, 0.9652], ["O", 0.4071, 0.9644, 0.8045], ["O", 0.6908, 0.8329, 0.967], ["O", 0.0043, 0.6307, 0.7322], ["O", 0.1947, 0.2241, 0.7823], ["O", 0.4784, 0.7023, 0.7242], ["O", 0.9884, 0.3492, 0.7016], ["O", 0.454, 0.2727, 0.6507], ["O", 0.7727, 0.2875, 0.8304], ["P", 0.8314, 0.3333, 0.9518], ["O", 0.5305, 0.0096, 0.6539], ["O", 0.22, 0.3025, 0.83], ["O", 0.5833, 0.4942, 0.7117], ["O", 0.1585, 0.1135, 0.9236], ["P", 0.6028, 0.0036, 0.6797], ["O", 0.7071, 0.9463, 0.7351], ["P", 0.994, 0.7446, 0.7175], ["Ta", 0.8357, 0.0938, 0.7659], ["O", 0.8571, 0.1936, 0.5986], ["O", 0.3379, 0.6996, 0.9667], ["O", 0.9798, 0.3187, 0.6424], ["O", 0.1479, 0.9291, 0.7847], ["O", 0.8151, 0.8676, 0.6387], ["O", 0.224, 0.1679, 0.6802], ["O", 0.302, 0.4899, 0.7921], ["P", 0.9922, 0.3275, 0.612], ["O", 0.8664, 0.6837, 0.8889], ["O", 0.0341, 0.8399, 0.6372], ["O", 0.7431, 0.1419, 0.6866], ["O", 0.963, 0.9678, 0.9664], ["O", 0.0357, 0.4503, 0.8123], ["O", 0.2906, 0.3805, 0.6453], ["P", 0.9062, 0.2904, 0.8242], ["O", 0.178, 0.8242, 0.5991], ["O", 0.9131, 0.9803, 0.7737], ["O", 0.8957, 0.3026, 0.7516], ["O", 0.3686, 0.1827, 0.5997], ["P", 0.7146, 0.5422, 0.691], ["O", 0.4997, 0.5355, 0.5995], ["Ta", 0.8486, 0.3458, 0.673], ["O", 0.3516, 0.8003, 0.9118], ["P", 0.3049, 0.1487, 0.9362], ["O", 0.2045, 0.7496, 0.6463], ["O", 0.9683, 0.4707, 0.9661], ["O", 0.0073, 0.9588, 0.8863], ["P", 0.1598, 0.3394, 0.8564], ["O", 0.2868, 0.13, 0.9679], ["P", 0.3053, 0.3448, 0.8012], ["Ta", 0.3433, 0.8583, 0.9442], ["O", 0.3604, 0.0548, 0.9258], ["O", 0.4005, 0.3166, 0.9331], ["O", 0.9433, 0.1393, 0.9105], ["P", 0.0506, 0.1089, 0.899], ["O", 0.4368, 0.4876, 0.7507], ["O", 0.8343, 0.1991, 0.9665], ["O", 0.0301, 0.8882, 0.7302], ["O", 0.8401, 0.6913, 0.703], ["P", 0.0397, 0.5721, 0.7941], ["P", 0.5786, 0.4837, 0.7454], ["P", 0.4945, 0.6699, 0.6135], ["O", 0.6434, 0.8766, 0.6847], ["P", 0.0178, 0.3242, 0.7312], ["O", 0.7427, 0.8362, 0.8726], ["P", 0.5823, 0.8544, 0.7161], ["Ta", 0.1144, 0.0315, 0.7623], ["O", 0.3469, 0.5192, 0.9237], ["O", 0.1677, 0.6276, 0.7758], ["O", 0.8479, 0.7099, 0.6005], ["O", 0.7101, 0.5958, 0.7581], ["O", 0.1675, 0.8275, 0.9652], ["O", 0.9909, 0.271, 0.8492]]}, "structure_after_r2scan": {"lattice_angstrom": [[9.228, 5.328, 0.0], [-9.228, 5.328, 0.0], [0.0, 0.0, 48.418]], "sites_fractional": [["Si", 0.9985, 0.4944, 0.5659], ["Si", 0.1705, 0.8333, 0.5652], ["Si", 0.0006, 0.9966, 0.5661], ["Si", 0.1625, 0.3311, 0.5652], ["Si", 0.3353, 0.6653, 0.5651], ["Si", 0.3401, 0.1677, 0.5678], ["Si", 0.4997, 0.502, 0.5658], ["Si", 0.6595, 0.8286, 0.5651], ["Si", 0.5008, 0.0008, 0.5662], ["Si", 0.6622, 0.3298, 0.5672], ["Si", 0.8352, 0.6723, 0.5666], ["Si", 0.8331, 0.1672, 0.5644], ["C", 0.1657, 0.6632, 0.5539], ["C", 0.3339, 0.9994, 0.5529], ["C", 0.1677, 0.1654, 0.5548], ["C", 0.3306, 0.4967, 0.5527], ["C", 0.498, 0.8337, 0.5521], ["C", 0.5006, 0.3362, 0.5533], ["C", 0.668, 0.6668, 0.5526], ["C", 0.8318, 0.9972, 0.5542], ["C", 0.6671, 0.1668, 0.5527], ["C", 0.8329, 0.501, 0.5555], ["C", 0.0029, 0.833, 0.5528], ["C", 0.9989, 0.332, 0.5512], ["Si", 0.1666, 0.6658, 0.5142], ["Si", 0.3335, 0.0001, 0.5142], ["Si", 0.1674, 0.1663, 0.5147], ["Si", 0.3327, 0.4989, 0.5139], ["Si", 0.4995, 0.8338, 0.5137], ["Si", 0.5001, 0.334, 0.5144], ["Si", 0.667, 0.6663, 0.5139], ["Si", 0.8326, 0.9991, 0.5143], ["Si", 0.6664, 0.1667, 0.514], ["Si", 0.8328, 0.5001, 0.5148], ["Si", 0.0006, 0.8334, 0.5139], ["Si", 0.9998, 0.3334, 0.5132], ["C", 0.1667, 0.5, 0.5011], ["C", 0.3333, 0.8333, 0.5011], ["C", 0.1667, 1.0, 0.5011], ["C", 0.3333, 0.3333, 0.5011], ["C", 0.5, 0.6667, 0.5011], ["C", 0.5, 0.1667, 0.5011], ["C", 0.6667, 0.5, 0.5011], ["C", 0.8333, 0.8333, 0.5011], ["C", 0.6667, 1.0, 0.5011], ["C", 0.8333, 0.3333, 0.5011], ["C", 0.0, 0.6667, 0.5011], ["C", 0.0, 0.1667, 0.5011], ["Si", 0.1667, 0.5, 0.462], ["Si", 0.3333, 0.8333, 0.462], ["Si", 0.1667, 1.0, 0.462], ["Si", 0.3333, 0.3333, 0.462], ["Si", 0.5, 0.6667, 0.462], ["Si", 0.5, 0.1667, 0.462], ["Si", 0.6667, 0.5, 0.462], ["Si", 0.8333, 0.8333, 0.462], ["Si", 0.6667, 1.0, 0.462], ["Si", 0.8333, 0.3333, 0.462], ["Si", 0.0, 0.6667, 0.462], ["Si", 0.0, 0.1667, 0.462], ["C", 0.1667, 0.6667, 0.449], ["C", 0.3333, 0.0, 0.449], ["C", 0.1667, 0.1667, 0.449], ["C", 0.3333, 0.5, 0.449], ["C", 0.5, 0.8333, 0.449], ["C", 0.5, 0.3333, 0.449], ["C", 0.6667, 0.6667, 0.449], ["C", 0.8333, 0.0, 0.449], ["C", 0.6667, 0.1667, 0.449], ["C", 0.8333, 0.5, 0.449], ["C", 0.0, 0.8333, 0.449], ["C", 0.0, 0.3333, 0.449], ["Si", 0.1667, 0.6667, 0.41], ["Si", 0.3333, 0.0, 0.41], ["Si", 0.1667, 0.1667, 0.41], ["Si", 0.3333, 0.5, 0.41], ["Si", 0.5, 0.8333, 0.41], ["Si", 0.5, 0.3333, 0.41], ["Si", 0.6667, 0.6667, 0.41], ["Si", 0.8333, 0.0, 0.41], ["Si", 0.6667, 0.1667, 0.41], ["Si", 0.8333, 0.5, 0.41], ["Si", 0.0, 0.8333, 0.41], ["Si", 0.0, 0.3333, 0.41], ["C", 1.0, 0.5, 0.3971], ["C", 0.1667, 0.8333, 0.3971], ["C", 0.0, 0.0, 0.3971], ["C", 0.1667, 0.3333, 0.3971], ["C", 0.3333, 0.6667, 0.3971], ["C", 0.3333, 0.1667, 0.3971], ["C", 0.5, 0.5, 0.3971], ["C", 0.6667, 0.8333, 0.3971], ["C", 0.5, 1.0, 0.3971], ["C", 0.6667, 0.3333, 0.3971], ["C", 0.8333, 0.6667, 0.3971], ["C", 0.8333, 0.1667, 0.3971], ["Si", 1.0, 0.5, 0.358], ["Si", 0.1667, 0.8333, 0.358], ["Si", 0.0, 0.0, 0.358], ["Si", 0.1667, 0.3333, 0.358], ["Si", 0.3333, 0.6667, 0.358], ["Si", 0.3333, 0.1667, 0.358], ["Si", 0.5, 0.5, 0.358], ["Si", 0.6667, 0.8333, 0.358], ["Si", 0.5, 1.0, 0.358], ["Si", 0.6667, 0.3333, 0.358], ["Si", 0.8333, 0.6667, 0.358], ["Si", 0.8333, 0.1667, 0.358], ["C", 0.1667, 0.6667, 0.345], ["C", 0.3333, 0.0, 0.345], ["C", 0.1667, 0.1667, 0.345], ["C", 0.3333, 0.5, 0.345], ["C", 0.5, 0.8333, 0.345], ["C", 0.5, 0.3333, 0.345], ["C", 0.6667, 0.6667, 0.345], ["C", 0.8333, 0.0, 0.345], ["C", 0.6667, 0.1667, 0.345], ["C", 0.8333, 0.5, 0.345], ["C", 0.0, 0.8333, 0.345], ["C", 0.0, 0.3333, 0.345], ["H", 0.1667, 0.6667, 0.3229], ["H", 0.3333, 0.0, 0.3229], ["H", 0.1667, 0.1667, 0.3229], ["H", 0.3333, 0.5, 0.3229], ["H", 0.5, 0.8333, 0.3229], ["H", 0.5, 0.3333, 0.3229], ["H", 0.6667, 0.6667, 0.3229], ["H", 0.8333, 0.0, 0.3229], ["H", 0.6667, 0.1667, 0.3229], ["H", 0.8333, 0.5, 0.3229], ["H", 0.0, 0.8333, 0.3229], ["H", 0.0, 0.3333, 0.3229], ["Si", 0.9974, 0.4977, 0.9998], ["Si", 0.1649, 0.8308, 0.9986], ["Si", 0.9944, 0.9965, 0.0006], ["Si", 0.1739, 0.3368, 0.9992], ["Si", 0.333, 0.6722, 0.9997], ["Si", 0.3255, 0.1583, 0.0003], ["Si", 0.4967, 0.5006, 0.0001], ["Si", 0.6653, 0.8331, 0.0013], ["Si", 0.5038, 0.0011, 0.0001], ["Si", 0.6683, 0.3325, 0.0001], ["Si", 0.8321, 0.6688, 0.0008], ["Si", 0.8331, 0.1714, 0.0002], ["C", 0.1627, 0.6644, 0.0125], ["C", 0.3329, 0.9975, 0.0127], ["C", 0.1626, 0.165, 0.0125], ["C", 0.3337, 0.5037, 0.013], ["C", 0.5013, 0.834, 0.0135], ["C", 0.4969, 0.3305, 0.0109], ["C", 0.6641, 0.6647, 0.0133], ["C", 0.8316, 0.0026, 0.0129], ["C", 0.667, 0.168, 0.0138], ["C", 0.8323, 0.502, 0.0128], ["C", 0.0002, 0.8335, 0.013], ["C", 0.0044, 0.3343, 0.0124], ["Si", 0.1655, 0.6659, 0.0516], ["Si", 0.3332, 0.9992, 0.0517], ["Si", 0.1652, 0.1661, 0.0519], ["Si", 0.3331, 0.501, 0.0519], ["Si", 0.5003, 0.8333, 0.0521], ["Si", 0.4995, 0.3323, 0.0514], ["Si", 0.6656, 0.6658, 0.0522], ["Si", 0.8329, 0.0011, 0.052], ["Si", 0.6664, 0.1665, 0.0522], ["Si", 0.8334, 0.5008, 0.0519], ["Si", 0.0006, 0.8332, 0.0519], ["Si", 0.0016, 0.3337, 0.0516], ["C", 0.1667, 0.5, 0.0649], ["C", 0.3333, 0.8333, 0.0649], ["C", 0.1667, 1.0, 0.0649], ["C", 0.3333, 0.3333, 0.0649], ["C", 0.5, 0.6667, 0.0649], ["C", 0.5, 0.1667, 0.0649], ["C", 0.6667, 0.5, 0.0649], ["C", 0.8333, 0.8333, 0.0649], ["C", 0.6667, 1.0, 0.0649], ["C", 0.8333, 0.3333, 0.0649], ["C", 0.0, 0.6667, 0.0649], ["C", 0.0, 0.1667, 0.0649], ["Si", 0.1667, 0.5, 0.104], ["Si", 0.3333, 0.8333, 0.104], ["Si", 0.1667, 1.0, 0.104], ["Si", 0.3333, 0.3333, 0.104], ["Si", 0.5, 0.6667, 0.104], ["Si", 0.5, 0.1667, 0.104], ["Si", 0.6667, 0.5, 0.104], ["Si", 0.8333, 0.8333, 0.104], ["Si", 0.6667, 1.0, 0.104], ["Si", 0.8333, 0.3333, 0.104], ["Si", 0.0, 0.6667, 0.104], ["Si", 0.0, 0.1667, 0.104], ["C", 0.1667, 0.6667, 0.117], ["C", 0.3333, 0.0, 0.117], ["C", 0.1667, 0.1667, 0.117], ["C", 0.3333, 0.5, 0.117], ["C", 0.5, 0.8333, 0.117], ["C", 0.5, 0.3333, 0.117], ["C", 0.6667, 0.6667, 0.117], ["C", 0.8333, 0.0, 0.117], ["C", 0.6667, 0.1667, 0.117], ["C", 0.8333, 0.5, 0.117], ["C", 0.0, 0.8333, 0.117], ["C", 0.0, 0.3333, 0.117], ["Si", 0.1667, 0.6667, 0.156], ["Si", 0.3333, 0.0, 0.156], ["Si", 0.1667, 0.1667, 0.156], ["Si", 0.3333, 0.5, 0.156], ["Si", 0.5, 0.8333, 0.156], ["Si", 0.5, 0.3333, 0.156], ["Si", 0.6667, 0.6667, 0.156], ["Si", 0.8333, 0.0, 0.156], ["Si", 0.6667, 0.1667, 0.156], ["Si", 0.8333, 0.5, 0.156], ["Si", 0.0, 0.8333, 0.156], ["Si", 0.0, 0.3333, 0.156], ["C", 1.0, 0.5, 0.1689], ["C", 0.1667, 0.8333, 0.1689], ["C", 0.0, 0.0, 0.1689], ["C", 0.1667, 0.3333, 0.1689], ["C", 0.3333, 0.6667, 0.1689], ["C", 0.3333, 0.1667, 0.1689], ["C", 0.5, 0.5, 0.1689], ["C", 0.6667, 0.8333, 0.1689], ["C", 0.5, 1.0, 0.1689], ["C", 0.6667, 0.3333, 0.1689], ["C", 0.8333, 0.6667, 0.1689], ["C", 0.8333, 0.1667, 0.1689], ["Si", 1.0, 0.5, 0.208], ["Si", 0.1667, 0.8333, 0.208], ["Si", 0.0, 0.0, 0.208], ["Si", 0.1667, 0.3333, 0.208], ["Si", 0.3333, 0.6667, 0.208], ["Si", 0.3333, 0.1667, 0.208], ["Si", 0.5, 0.5, 0.208], ["Si", 0.6667, 0.8333, 0.208], ["Si", 0.5, 1.0, 0.208], ["Si", 0.6667, 0.3333, 0.208], ["Si", 0.8333, 0.6667, 0.208], ["Si", 0.8333, 0.1667, 0.208], ["C", 0.1667, 0.6667, 0.221], ["C", 0.3333, 0.0, 0.221], ["C", 0.1667, 0.1667, 0.221], ["C", 0.3333, 0.5, 0.221], ["C", 0.5, 0.8333, 0.221], ["C", 0.5, 0.3333, 0.221], ["C", 0.6667, 0.6667, 0.221], ["C", 0.8333, 0.0, 0.221], ["C", 0.6667, 0.1667, 0.221], ["C", 0.8333, 0.5, 0.221], ["C", 0.0, 0.8333, 0.221], ["C", 0.0, 0.3333, 0.221], ["H", 0.1667, 0.6667, 0.2431], ["H", 0.3333, 0.0, 0.2431], ["H", 0.1667, 0.1667, 0.2431], ["H", 0.3333, 0.5, 0.2431], ["H", 0.5, 0.8333, 0.2431], ["H", 0.5, 0.3333, 0.2431], ["H", 0.6667, 0.6667, 0.2431], ["H", 0.8333, 0.0, 0.2431], ["H", 0.6667, 0.1667, 0.2431], ["H", 0.8333, 0.5, 0.2431], ["H", 0.0, 0.8333, 0.2431], ["H", 0.0, 0.3333, 0.2431], ["O", 0.1534, 0.2251, 0.8801], ["Ta", 0.5177, 0.1565, 0.6266], ["Ta", 0.3317, 0.5632, 0.7612], ["O", 0.2891, 0.0846, 0.7403], ["P", 0.1838, 0.8529, 0.6305], ["O", 0.5084, 0.0121, 0.5995], ["O", 0.6394, 0.5209, 0.6692], ["O", 0.2321, 0.4769, 0.8595], ["O", 0.95, 0.617, 0.8006], ["O", 0.985, 0.5245, 0.6662], ["O", 0.1289, 0.325, 0.5992], ["P", 0.3537, 0.3052, 0.6628], ["O", 0.7559, 0.3966, 0.6958], ["O", 0.9135, 0.1672, 0.8016], ["O", 0.9964, 0.9766, 0.6002], ["P", 0.4501, 0.1347, 0.7406], ["P", 0.8708, 0.7923, 0.8911], ["O", 0.7065, 0.2559, 0.646], ["O", 0.3039, 0.9954, 0.6387], ["O", 0.1685, 0.4177, 0.7398], ["O", 0.4927, 0.9146, 0.7073], ["O", 0.8106, 0.8307, 0.9241], ["O", 0.6946, 0.3336, 0.9665], ["O", 0.4668, 0.019, 0.759], ["O", 0.0914, 0.761, 0.6908], ["P", 0.9087, 0.8431, 0.6205], ["O", 0.9971, 0.4626, 0.6003], ["O", 0.5124, 0.9963, 0.9669], ["O", 0.5238, 0.2822, 0.7585], ["O", 0.6473, 0.3099, 0.6002], ["O", 0.8263, 0.3342, 0.9223], ["O", 0.433, 0.7679, 0.771], ["O", 0.2379, 0.6263, 0.6889], ["P", 0.4793, 0.9242, 0.7839], ["O", 0.438, 0.3431, 0.809], ["O", 0.6478, 0.9931, 0.7849], ["O", 0.4839, 0.5006, 0.9659], ["O", 0.521, 0.1592, 0.7138], ["O", 0.3556, 0.6624, 0.5988], ["O", 0.0049, 0.1427, 0.7358], ["P", 0.8227, 0.8293, 0.9544], ["O", 0.8254, 0.694, 0.9665], ["O", 0.6268, 0.8022, 0.5984], ["P", 0.3502, 0.4303, 0.9452], ["P", 0.1303, 0.6513, 0.6759], ["O", 0.4894, 0.6716, 0.6429], ["O", 0.2127, 0.3459, 0.9653], ["O", 0.4051, 0.9183, 0.8092], ["O", 0.6883, 0.8304, 0.9672], ["O", 0.9995, 0.5954, 0.7324], ["O", 0.1962, 0.1937, 0.7823], ["O", 0.4651, 0.6721, 0.7248], ["O", 0.9848, 0.3217, 0.7025], ["O", 0.4591, 0.2561, 0.6519], ["O", 0.7549, 0.2481, 0.8282], ["P", 0.831, 0.3331, 0.9519], ["O", 0.5243, 0.9833, 0.6546], ["O", 0.1891, 0.2548, 0.8304], ["O", 0.5851, 0.4566, 0.719], ["O", 0.1538, 0.0772, 0.9205], ["P", 0.5956, 0.9759, 0.6804], ["O", 0.6943, 0.9159, 0.7364], ["P", 0.9879, 0.7109, 0.7186], ["Ta", 0.8303, 0.0621, 0.7667], ["O", 0.8572, 0.1891, 0.5986], ["O", 0.3375, 0.6978, 0.9669], ["O", 0.983, 0.3064, 0.6424], ["O", 0.1499, 0.9045, 0.7866], ["O", 0.8119, 0.8567, 0.6393], ["O", 0.3075, 0.2661, 0.6913], ["O", 0.2817, 0.4516, 0.7942], ["P", 0.9927, 0.3218, 0.612], ["O", 0.9669, 0.74, 0.9002], ["O", 0.0328, 0.8359, 0.6376], ["O", 0.7375, 0.1141, 0.687], ["O", 0.9602, 0.9652, 0.9666], ["O", 0.0206, 0.4233, 0.8119], ["O", 0.3004, 0.3641, 0.6417], ["P", 0.8949, 0.2626, 0.8234], ["O", 0.1748, 0.8191, 0.5993], ["O", 0.9095, 0.9506, 0.7744], ["O", 0.8929, 0.2692, 0.7521], ["O", 0.3673, 0.1691, 0.6001], ["P", 0.7, 0.5072, 0.6953], ["O", 0.4994, 0.5328, 0.5993], ["Ta", 0.8464, 0.3181, 0.6738], ["O", 0.3634, 0.8006, 0.9123], ["P", 0.3004, 0.1398, 0.9354], ["O", 0.1897, 0.7298, 0.6457], ["O", 0.9676, 0.4701, 0.9662], ["O", 0.9686, 0.9693, 0.8837], ["P", 0.1486, 0.3227, 0.8552], ["O", 0.281, 0.1294, 0.9673], ["P", 0.2913, 0.3108, 0.8035], ["Ta", 0.346, 0.8574, 0.9441], ["O", 0.3738, 0.0588, 0.9271], ["O", 0.3796, 0.3074, 0.931], ["O", 0.9634, 0.1521, 0.9188], ["P", 0.0447, 0.1088, 0.9012], ["O", 0.4524, 0.4766, 0.757], ["O", 0.8326, 0.1988, 0.9666], ["O", 0.022, 0.8517, 0.7322], ["O", 0.8316, 0.6575, 0.705], ["P", 0.0403, 0.5552, 0.7953], ["P", 0.5811, 0.4486, 0.7521], ["P", 0.4934, 0.6663, 0.6133], ["O", 0.6356, 0.8485, 0.6858], ["P", 0.0158, 0.2916, 0.7317], ["O", 0.7414, 0.7316, 0.8743], ["P", 0.5705, 0.8243, 0.7169], ["Ta", 0.1118, 0.9996, 0.7634], ["O", 0.34, 0.5196, 0.9242], ["O", 0.1643, 0.6015, 0.7762], ["O", 0.8478, 0.7049, 0.6007], ["O", 0.7185, 0.5491, 0.7647], ["O", 0.1684, 0.8271, 0.9651], ["O", 0.9778, 0.2553, 0.8503]]}, "definitions": "The barrier for holes is the channel's valence edge less the insulator's, and that for electrons is the insulator's conduction edge less the channel's. By our own rule, the glass's valence edge passes over one filled level for every 20 anions, which in oxides usually puts it 0.2 to 0.7 eV under the highest, and with nitrogen can put it further. Its conduction edge passes over up to as many empty levels that are spread over fewer than ten atoms.", "run_times": ["r²SCAN and HSE06 on the channel's crystal (8 atoms): 8 s on 16 vCPUs (Intel Xeon).", "melt, quench and vibrations of the glass with PET-MAD, 6 runs (105 atoms): 1,913 to 1,965 s each on 4 vCPUs (AMD EPYC).", "r²SCAN relaxation of the glass in the DFT code, 6 runs (105 atoms): 298 to 914 s each on 16 vCPUs (AMD EPYC, Intel Xeon).", "levels of the glass in the DFT code, once with HSE06 and twice with dielectric-dependent PBE0, 6 runs (105 atoms): 235 to 437 s each on 16 vCPUs (AMD EPYC, Intel Xeon).", "melt and quench of the insulator on the channel with PET-MAD, 10 runs (285 atoms): 1,349 to 1,845 s each on 16 vCPUs (AMD EPYC).", "r²SCAN relaxation of the stack in the DFT code, 10 runs (381 atoms): 317 to 1,799 s each on 16 vCPUs (Intel Xeon)."]}